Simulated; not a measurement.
{"formula": "Zr2Ga", "space_group": "I4/mcm", "property": "optical response and colour of a metal", "method": {"name": "r²SCAN", "program": "dft", "known_error": "In our tests on 21 metals, its reflectance near 633 nm missed the measured one by 4 percentage points in the median, but by 19 to 28 in copper, TiN and AuAl₂, and in an earlier test by 38 in VN."}, "notes": ["The spectrum is that of independent particles, without local fields or spin–orbit coupling. The free electrons' damping isn't calculated, but taken as 0.1 eV. The transitions between bands are smeared by 0.1 eV, and their lifetimes, which would smooth peaks and dips, are left out.", "A reflectance is a flat surface's at normal incidence, and the colour is that of its mirror reflection in daylight. They and ε are means over polarisations. The film is free-standing and has that mean ε, and the sunlight is AM1.5G. The sphere is far smaller than the wavelength, and a value for a range is a mean over photon energy.", "The lowest plasmon is taken as the first energy at which ε₁ rises through zero with an ε₂ under 2, or under 5 if that zero is sharp. The strongest peak of energy loss can lie far higher. Over 8 eV ε₁ often grazes zero, so the plasmon can be many eV wide, and another zero could have counted. Its energy hasn't been tested against measurement."], "caution": "The crystal's structure or ground state is in some doubt; see the notes after the results.", "values": {"unscreened_plasma_energy_of_free_electrons_eV": 4.09, "least_unscreened_plasma_energy_over_polarisations_eV": 3.61, "polarisation_of_plasmon_and_onset": "along c", "lowest_plasmon_eV": 16.41, "interband_onset_eV": null, "reflectance_percent": {"450 nm": 50, "550 nm": 47, "633 nm": 49, "650 nm": 50}, "permittivity_at_633_nm": {"ε1": 1.2, "ε2": 16}, "interband_ε2": {"0.5 eV": 61, "0.75 eV": 44, "1 eV": 27, "1.25 eV": 21, "1.5 eV": 16, "2 eV": 16, "3 eV": 11, "5 eV": 8.2}, "colour_CIELAB": {"L*": 75, "a*": 1, "b*": -1, "C*": 2}, "sunlight_absorbed_by_an_opaque_piece_percent": 43, "daylight_through_a_10_nm_film_percent": 28, "width_of_hyperbolic_range_eV": 0.0, "absorption_of_a_small_sphere_in_water_um2_per_um3": {"400 to 700 nm": 18, "700 to 1350 nm": 6.8}, "mean_interband_ε2_from_800_to_2500_nm": 31}, "structure": {"cell": {"a": 6.689, "c": 5.457}, "sites": [["Zr", "8h", 0.154, 0.654, 0], ["Ga", "4a", 0, 0, 0.25]], "relaxed_in": "r²SCAN", "starting_structure": "a measured one from the Crystallography Open Database"}, "ground_state": {"method": "r²SCAN", "program": "dft", "energy_above_hull_meV_per_atom": 0, "magnetic_order": "none"}, "notes_on_the_results": {"notes": ["The free electrons' plasma energy is 4.09 eV (3.6 across c and 4.9 along c). The plasmon is given for light polarised along c, where the crystal conducts best. That polarisation's ε₁ first rises through zero at 2.25 eV, but with an ε₂ of 12 that is too damped to count as a plasmon. The lowest zero that is sharp, or has little loss, is the plasmon at 16.41 eV.", "Up to 8 eV, the mean ε₂ of the transitions between bands has a local peak of 11 at 5.4 eV. For light polarised along c, the ε₂ of the transitions between bands is already over 1 at 0.3 eV, the lowest energy that is looked at, so no onset is given. A clear window, in which it stays under 1 just above the plasmon, is looked for only where the plasmon lies under 5 eV.", "At 633 nm, by axis, ε is 3.2 + 17i across c and −2.8 + 13i along c. Depending on the polarisation, it reflects 48% across c and 51% along c, a contrast of 3 points.", "Between 0.5 and 5 eV, a small sphere of it in water absorbs with its most prominent peak at 4.88 eV, where its cross-section for each volume is 47 μm² per μm³ and ε is 1.1 + 8.1i for the polarisation that absorbs most. The sphere's plasmon needs ε₁ near −3.5 and a small ε₂.", "From 1.50 eV to 2.24 eV, ε₁ is negative for one polarisation and positive for another, and that is the widest of several such stretches. But to count as hyperbolic it has to be larger in size than ε₂ in both, and no such range is 0.05 eV wide. Within that stretch it comes nearest at 1.99 eV, where ε is 3.2 + 17i across c and −2.7 + 13i along c.", "The remaining notes are on the crystal's structure and ground state.", "Learned potentials relaxed some other structures of this formula and put them higher, and DFT didn't calculate them, so one may still be lower."]}, "run_times": {"this_property": ["r²SCAN single point with independent-particle optics (6 atoms, 8×8×8 k-mesh, 56 empty bands): 5.0 min on 4 vCPUs (Intel Xeon)."]}}